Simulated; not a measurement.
{"formula": "CsYHgSe3", "space_group": "Cmcm", "property": "phonon spectrum", "method": {"name": "harmonic phonons by finite displacements in r²SCAN+rVV10", "program": "The DFT code for the forces and phonopy 4.13 for the interpolation, with our own scripts for the force constants and sums", "known_error": "In our tests of r²SCAN on insulators without moments, the highest optical frequency at Γ, without any longitudinal shift, was typically 1.3% from the measured one (91 crystals) and the entropy at 298 K 1.2% (62), with nine in ten within about 6 and 4%, but one soft polar mode was 30% too low."}, "notes": ["The force constants are from frozen waves at 6 distinct wavevectors, on a superlattice that is at least 8 Å across.", "The LO–TO splitting is from Born charges and ε∞ found by perturbation theory with r²SCAN.", "The optical frequencies at Γ are without the shift of the longitudinal modes.", "On a superlattice under 10 Å across the displacements may be off by 5% or more, since it has few of the long waves on which they rest.", "The sums over the modes are given whether or not the crystal survives to each temperature, and leave out anharmonicity and thermal expansion.", "An instability between the calculated wavevectors could be missed, as could a weak one to a uniform strain.", "The Debye temperature is that of a Debye spectrum with the same mean frequency, and can lie far from the usual one, which rests on the sound waves.", "The dispersion's lines are in the reciprocal axes of the conventional cell, and run from Γ up to the wave that doubles the primitive cell. A point with * is interpolated, which is least sure for the lowest branches, and can make a real mode imaginary. At ζ = 0 the longitudinal modes have their shift for that direction. On a superlattice under 10 Å across, a low mode with * can be off by half or more, as one was in our test of HfVGe.", "Wavevectors q are in the reciprocal axes of the conventional cell. After ≡ comes the shortest equivalent one.", "The values leave out spin–orbit coupling.", "The remaining notes are on the crystal's structure and ground state.", "The gap in r²SCAN+rVV10 is typically 20 to 30% too narrow, by our tests."], "structure": {"cell": {"a": 4.237, "b": 15.836, "c": 11.044}, "sites": [["Cs", "4c", 0, 0.2563, 0.25], ["Y", "4a", 0, 0, 0], ["Hg", "4c", 0, 0.549, 0.25], ["Se", "4c", 0, 0.9401, 0.25], ["Se", "8f", 0, 0.3777, 0.5401]], "relaxed_in": "r²SCAN+rVV10", "starting_structure": "a measured one from the Crystallography Open Database"}, "values": {"has_imaginary_modes": false, "highest_frequency_cm-1": 216, "optical_frequencies_at_gamma_cm-1": [34, 34, 42, 45, 49, 49, 50, 51, 54, 59, 62, 70, 76, 82, 111, 112, 119, 128, 134, 135, 135, 138, 140, 142, 145, 163, 163, 167, 181, 184, 196, 202, 207], "highest_longitudinal_frequency_at_gamma_cm-1": 216, "frequencies_at_zone_boundary_cm-1": {"q = (0, 0, 1/2)": [22, 22, 25, 25, 40, 40, 46, 46, 52, 52, 53, 53, 57, 57, 74, 74, 96, 96, 111, 111, 134, 134, 135, 135, 139, 139, 152, 152, 170, 170, 184, 184, 192, 192, 208, 208], "q = (1, 0, 0) ≡ (0, 1, 0)": [22, 25, 35, 38, 39, 40, 42, 42, 47, 49, 50, 51, 62, 62, 63, 75, 83, 110, 111, 122, 128, 134, 135, 135, 138, 140, 144, 146, 162, 164, 167, 182, 182, 193, 211, 216], "q = (1, 0, 1/2) ≡ (0, 1, 1/2)": [31, 31, 34, 34, 44, 44, 45, 45, 50, 50, 51, 51, 56, 56, 65, 65, 98, 98, 111, 111, 134, 134, 135, 135, 139, 139, 152, 152, 172, 172, 176, 176, 186, 186, 213, 213], "q = (1/2, 1/2, 0)": [31, 36, 37, 40, 43, 50, 54, 60, 62, 64, 68, 68, 70, 73, 81, 103, 109, 110, 119, 119, 125, 140, 141, 147, 147, 149, 150, 155, 155, 161, 171, 173, 179, 191, 192, 206], "q = (1/2, 1/2, 1/2)": [32, 32, 42, 42, 47, 47, 54, 54, 63, 63, 68, 68, 73, 73, 102, 102, 106, 106, 114, 114, 129, 129, 142, 142, 152, 152, 157, 157, 166, 166, 167, 167, 179, 179, 203, 203]}, "dispersion_cm-1": {"(ζ, 0, 0)": {"ζ = 0": [0, 0, 0, 34, 34, 42, 46, 49, 49, 50, 51, 55, 59, 62, 70, 76, 82, 111, 112, 119, 128, 135, 135, 138, 140, 142, 145, 163, 163, 167, 181, 184, 196, 198, 202, 207], "ζ = 1/2*": [33, 36, 38, 39, 41, 49, 54, 60, 63, 66, 68, 69, 69, 73, 81, 103, 109, 110, 119, 119, 125, 140, 141, 147, 147, 149, 150, 155, 155, 161, 171, 173, 179, 191, 193, 206], "ζ = 1": [22, 25, 35, 38, 39, 40, 42, 42, 47, 49, 50, 51, 62, 62, 63, 75, 83, 110, 111, 122, 128, 134, 135, 135, 138, 140, 144, 146, 162, 164, 167, 182, 182, 193, 211, 216]}, "(0, ζ, 0)": {"ζ = 0": [0, 0, 0, 34, 34, 42, 45, 49, 50, 51, 52, 54, 59, 62, 70, 82, 88, 111, 112, 120, 128, 134, 135, 135, 138, 140, 142, 145, 163, 163, 167, 181, 186, 196, 207, 216], "ζ = 1/2*": [14, 16, 25, 36, 37, 38, 44, 47, 49, 50, 51, 52, 58, 64, 67, 82, 83, 111, 112, 121, 128, 134, 135, 135, 138, 140, 143, 145, 162, 163, 167, 181, 184, 194, 209, 216], "ζ = 1": [22, 25, 35, 38, 39, 40, 42, 42, 47, 49, 50, 51, 62, 62, 63, 75, 83, 110, 111, 122, 128, 134, 135, 135, 138, 140, 144, 146, 162, 164, 167, 182, 182, 193, 211, 216]}, "(0, 0, ζ)": {"ζ = 0": [0, 0, 0, 34, 34, 42, 45, 49, 49, 50, 51, 54, 60, 62, 70, 76, 82, 111, 112, 119, 128, 134, 135, 138, 140, 142, 145, 163, 163, 167, 181, 184, 196, 198, 202, 209], "ζ = 1/4*": [11, 14, 26, 30, 32, 44, 45, 45, 48, 52, 53, 54, 59, 59, 71, 75, 85, 111, 111, 112, 131, 134, 135, 138, 139, 140, 147, 158, 166, 170, 182, 187, 191, 196, 205, 209], "ζ = 1/2": [22, 22, 25, 25, 40, 40, 46, 46, 52, 52, 53, 53, 57, 57, 74, 74, 96, 96, 111, 111, 134, 134, 135, 135, 139, 139, 152, 152, 170, 170, 184, 184, 192, 192, 208, 208]}}, "density_of_states": {"bin_width_cm-1": 20, "percent_of_modes": [0, 9, 19, 12, 4, 10, 9, 14, 10, 7, 5]}, "mean_frequency_cm-1": 108, "mean_frequency_by_element_cm-1": {"Cs": 56, "Y": 128, "Hg": 68, "Se": 132}, "debye_temperature_of_the_mean_frequency_K": 208, "widest_gap_cm-1": 0, "zero_point_energy_meV_per_atom": 20.1, "vibrational_free_energy_meV_per_atom": {"50 K": 18, "100 K": 10, "200 K": -20, "298 K": -61, "600 K": -234, "1000 K": -522}, "vibrational_entropy_J_per_K_mol_atoms": {"50 K": 9.2, "100 K": 20.7, "200 K": 35.9, "298 K": 45.5, "600 K": 62.7, "1000 K": 75.4}, "isochoric_heat_capacity_J_per_K_mol_atoms": {"50 K": 12.8, "100 K": 19.9, "200 K": 23.5, "298 K": 24.3, "600 K": 24.8, "1000 K": 24.9}, "isochoric_specific_heat_at_298_K_J_per_g_K": 0.221, "mean_on_site_force_constant_N_per_m": {"Cs": 27, "Y": 99, "Hg": 87, "Se": 91}, "rms_displacement_along_one_axis_at_298_K_Å": {"Cs": 0.153, "Y": 0.108, "Hg": 0.14, "Se": 0.112}, "rms_displacement_along_one_axis_at_0_K_Å": {"Cs": 0.05, "Y": 0.043, "Hg": 0.042, "Se": 0.045}, "rms_displacement_by_axis_at_298_K_Å": {"Cs": {"a": 0.145, "b": 0.134, "c": 0.178}, "Y": {"a": 0.096, "b": 0.124, "c": 0.1}, "Hg": {"a": 0.14, "b": 0.167, "c": 0.108}, "Se": {"a": 0.11, "b": 0.119, "c": 0.107}}}, "ground_state": {"method": "r²SCAN+rVV10", "program": "dft", "energy_above_hull_meV_per_atom": 0, "magnetic_order": "none"}, "notes_on_the_results": {"notes": ["The zone's boundary is listed only where a wave doubles the cell. The softest mode there has 39% of its kinetic energy on Hg, 33% on Se and 20% on Cs, and moves the atoms mostly along b. Hg moves furthest.", "The spectrum has no gap wider than 6 cm⁻¹."]}, "run_times": {"this_property": ["r²SCAN+rVV10 single point (12 atoms, 80 k-points): 29 s on 4 vCPUs (AMD EPYC).", "r²SCAN+rVV10 single point, 55 runs: from 12 s (12 atoms, 80 k-points) to 39 s (24 atoms, 40 k-points) on 16 vCPUs, summing to 25 min.", "r²SCAN DFPT permittivity and Born charges with their ground state (12 atoms, 40 k-points, further k-points of its own for the field's response): 2.2 min on 16 vCPUs (Intel Xeon).", "phonopy, phonon spectrum and thermal properties from given force constants (12 atoms): 4 s on 4 vCPUs (Intel Xeon).", "phonopy, phonon density of states from given force constants (12 atoms): 2 s on 4 vCPUs (Intel Xeon).", "phonopy, phonon dispersion from given force constants (12 atoms): 2 s on 4 vCPUs (Intel Xeon).", "Together these used 7.4 vCPU-hours."]}}